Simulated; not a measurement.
{"formula": "Ba3Cr2WO9", "space_group": "P6_3/mmc", "property": "dielectric response", "method": {"name": "r²SCAN+U (U = 1 eV on Cr and 3 eV on W) finite displacements for the vibrations and the Born charges, by forces and Berry phases, and PBEsol+U (U = 2.8 eV on Cr and 6.2 eV on W) perturbation theory for the electronic permittivity, at 0 K, in its magnetic order and averaged over that order's domains", "program": "dft", "known_error": "In our tests on magnetic insulators, nearly all with a U, PBEsol's electronic permittivity on its own structures was typically 17% above the measured one (17 crystals, whose mean errors ran from 5 to 40%), and in CrN, where it stood in as it does here, both permittivities were about 35% above those of one measured film."}, "notes": ["The indices and the reflectance, at normal incidence, hold well below the gap and above the vibrations, and the polarisability is by Clausius and Mossotti's relation. A single permittivity is a mean over directions, and the single index and the reflectance follow from the mean electronic permittivity. The principal indices are listed lowest first, and the birefringence is their spread.", "Tensors have x along a and y in the plane of a and b, and a Born tensor is that of the atom at its site's listed position, with a row for each direction of the field. An element's sites are numbered in the structure's order.", "The listed frequencies are harmonic, at Γ and transverse, with each degenerate set given once. Stability away from Γ wasn't calculated.", "The values leave out spin–orbit coupling.", "The remaining notes are on the crystal's structure and ground state.", "In our tests on oxides, the gap in r²SCAN with a U missed measured ones by 0.5 eV on average, and was about as often too wide as too narrow.", "r²SCAN+U can choose the wrong magnetic order, or give one to a crystal that really has none."], "caution": "Some of these results are doubtful; see the notes after them.", "structure": {"cell": {"a": 5.711, "c": 14.037}, "sites": [["Ba", "2b", 0, 0, 0.25], ["Ba", "4f", "1/3", "2/3", 0.1019], ["Cr", "4f", "1/3", "2/3", 0.66], ["W", "2a", 0, 0, 0], ["O", "6h", 0.5162, 0.0324, 0.25], ["O", "12k", 0.1603, 0.3206, 0.5782]], "relaxed_in": "r²SCAN+U (U = 1 eV on Cr and 3 eV on W)", "starting_structure": "a calculated one from the Materials Project"}, "values": {"static_permittivity": 18.9, "electronic_permittivity": 5.59, "ionic_permittivity": 13.3, "refractive_index": 2.37, "principal_refractive_indices": [2.339, 2.339, 2.418], "birefringence": 0.079, "reflectance_below_the_gap": 0.165, "electronic_polarisability_Å3_per_formula_unit": 28.6, "static_permittivity_tensor": [[17.8, 0, 0], [0, 17.8, 0], [0, 0, 21.1]], "electronic_permittivity_tensor": [[5.47, 0, 0], [0, 5.47, 0], [0, 0, 5.84]], "born_charges_e": [{"site": "Ba1", "mean": 2.78, "tensor": [[2.66, 0, 0], [0, 2.66, 0], [0, 0, 3.04]]}, {"site": "Ba2", "mean": 2.96, "tensor": [[3.09, 0, 0], [0, 3.09, 0], [0, 0, 2.71]]}, {"site": "Cr", "mean": 3.2, "tensor": [[2.9, 0, 0], [0, 2.9, 0], [0, 0, 3.8]]}, {"site": "W", "mean": 8.18, "tensor": [[8.12, 0, 0], [0, 8.12, 0], [0, 0, 8.32]]}, {"site": "O1", "mean": -2.35, "tensor": [[-1.7, 0, 0], [0, -2.7, 0], [0, 0, -2.64]]}, {"site": "O2", "mean": -2.71, "tensor": [[-1.67, 0, 0], [0, -3.72, -1.5], [0, -1.53, -2.74]]}], "infrared_active_frequencies_cm-1": [92, 111, 136, 141, 214, 242, 295, 339, 348, 397, 485, 521, 586, 677], "permittivity_that_each_adds": [0.45, 0.15, 1.69, 2.93, 0.41, 0.05, 0.19, 2.56, 2.04, 0.53, 0.75, 1.18, 0.27, 0.1], "other_optical_frequencies_cm-1": [67, 73, 95, 103, 103, 110, 124, 132, 138, 152, 153, 155, 170, 196, 199, 205, 210, 257, 289, 294, 296, 299, 307, 331, 367, 372, 399, 426, 431, 432, 432, 433, 437, 453, 532, 572, 610, 613, 615, 628, 630, 738, 815, 817], "highest_polar_longitudinal_frequency_cm-1": 726}, "ground_state": {"method": "r²SCAN+U", "program": "dft", "energy_above_hull_meV_per_atom": 0, "magnetic_order": "antiferromagnetic"}, "notes_on_the_results": {"notes": ["Those differ slightly, which adds to the error of any difference between the runs, and can by itself fail a check.", "Perturbation theory here doesn't take r²SCAN with spin, so the electronic permittivity is PBEsol+U's, on the same structure. HSE06 gave no electronic permittivity. The response to a field didn't converge with the k-points of our usual mesh, and no finer one was run. So PBEsol stood in for HSE06, with a U of 2.8 eV on Cr and 6.2 eV on W. In our tests PBEsol+U's value was 8 to 34% above HSE06's in seven magnets, and 81% in one with a narrow gap, so it doesn't compare well with another crystal's in HSE06.", "Of the 13.3 that the ions add to the mean permittivity, 2.93 comes from the vibration at 141 cm⁻¹ (kinetic energy 60% Ba, 22% W and 15% O), 2.56 from that at 339 cm⁻¹ (78% O and 20% W) and 2.04 from that at 348 cm⁻¹ (68% O, 19% Cr and 13% W). The lowest vibration that adds 0.1 or more is at 92 cm⁻¹ (79% Ba and 15% W), and adds 0.45. The polar vibrations' mean frequency, weighted by what each adds and taken over inverse squares, is 190 cm⁻¹.", "The lowest optical vibration's kinetic energy is 46% Ba, 34% W and 15% O, and the highest one's 99% O.", "The structure's symmetry forbids piezoelectricity.", "For comparison, the crystal was relaxed again and calculated wholly in PBEsol, with a U of 2.8 eV on Cr and 6.2 eV on W. Its volume there is 1.9% smaller. Its gap on the k-mesh is then 2.20 eV. That gives a mean electronic permittivity of 5.70 and a static one of 19.7, with the lowest vibration at 66 cm⁻¹. That relaxation, and any run in PBEsol with phonons or Berry phases, count in this record's times, but not in its values.", "A separate calculation in HSE06, on the structure that is given, and free to go on to a finer k-mesh, gave a mean electronic permittivity of 4.76."]}, "run_times": {"this_property": ["r²SCAN+U finite-difference Γ-point phonons with their ground state (60 atoms, 24 k-points, spin-polarised): 22 min on 16 vCPUs (AMD EPYC).", "r²SCAN+U single point with Berry-phase polarisation, 31 runs (60 atoms, 30 k-points, spin-polarised): 29 s to 1.7 min each on 16 vCPUs, summing to 38 min.", "HSE06 single point (60 atoms, 6 k-points, spin-polarised): 59 s on 16 vCPUs (AMD EPYC).", "HSE06 DFPT permittivity and Born charges with their ground state (60 atoms, 6 k-points, spin-polarised): 3.1 h on 32 vCPUs (Intel Xeon).", "PBEsol+U single point (60 atoms, 12 k-points, spin-polarised): 41 s on 4 vCPUs (AMD EPYC).", "PBEsol+U single point, 2 runs (60 atoms, spin-polarised): 25 s (48 k-points) and 43 s (60 k-points) on 16 vCPUs (AMD EPYC).", "PBEsol+U single point with band energies, 5 runs (60 atoms, spin-polarised): from 42 s (60 k-points, bands at 10 k-points) to 94 s (60 k-points, bands at 50 k-points) on 16 vCPUs (AMD EPYC), summing to 5.6 min.", "PBEsol+U DFPT permittivity and Born charges with their ground state (60 atoms, 6 k-points, spin-polarised): 9.3 min on 16 vCPUs (AMD EPYC).", "PBEsol+U DFPT permittivity and Born charges with their ground state (60 atoms, 24 k-points, further k-points of its own for the field's response, spin-polarised): 3.2 min on 16 vCPUs (AMD EPYC).", "PBEsol+U relaxation (60 atoms, 12 k-points, spin-polarised, 7 steps): 38 s on 16 vCPUs (AMD EPYC).", "PBEsol+U DFPT Γ-point phonons, permittivity and Born charges with their ground state (60 atoms, 24 k-points, further k-points of its own for the field's response, spin-polarised): 18 min on 16 vCPUs (AMD EPYC).", "Together these used 125 vCPU-hours."]}}